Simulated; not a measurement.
{"formula": "Hg2MnF8", "space_group": "C2/m", "property": "magnetic ordering temperature, exchange couplings and magnons", "method": {"name": "r²SCAN+U (U = 1.7 eV on Mn) fit to collinear orders' energies, with a classical Monte Carlo", "program": "The DFT code and UppASD 6.0.2", "known_error": "On oxides and fluorides with a U it was mostly too low, and came within a quarter of the measured ordering temperature for 7 of 9 in our first test but only 1 of 11 in a second, where it gave 0.1 to 2 times the measured one, and it was far too high for a ferromagnetic iodide."}, "notes": ["These values belong to the calculated collinear order, which may well not be the real one, and another order would have others.", "The couplings are from the energies of collinear orders, with the relaxed crystal held. 10 runs were made, in cells of up to 22 atoms. The k-meshes have 32 to 45 points.", "The model leaves out anisotropy, which can hold a collinear order against a small gain.", "The Curie–Weiss temperature is much rougher than an ordering temperature, and can have the wrong sign where couplings compete.", "A coupling's neighbours are the number of such pairs that an atom of its first site has, on average.", "With the same couplings, quantum spins S would have mean-field and Curie–Weiss temperatures (S + 1)/S times as large as these classical ones.", "With a U the couplings and magnons may still be too strong. Classical spins order too low, which can hide that in the temperature.", "The values leave out spin–orbit coupling.", "The remaining notes are on the crystal's structure and ground state.", "In our tests on five chlorides and bromides, the gap in r²SCAN with a U was up to 1.5 eV too narrow. We have tested no fluoride, whose gap may be several eV too narrow.", "With spin–orbit coupling a gap in r²SCAN+U is usually too narrow, so it needn't be nearer the real one than the gap without.", "r²SCAN+U can choose the wrong magnetic order, or give one to a crystal that really has none."], "caution": "Some of these results are doubtful; see the notes after them.", "structure": {"cell": {"a": 9.293, "b": 7.35, "c": 4.551, "beta": 108.92}, "sites": [["Hg", "4i", 0.3384, 0, 0.6428], ["Mn", "2a", 0, 0, 0], ["F", "4i", 0.1182, 0, 0.7569], ["F", "4i", 0.4069, 0, 0.1968], ["F", "8j", 0.1246, 0.1719, 0.2431]], "relaxed_in": "r²SCAN+U (U = 1.7 eV on Mn)", "starting_structure": "a calculated one from the Alexandria database"}, "values": {"curie_temperature_K": null, "mean_field_temperature_K": null, "curie_weiss_temperature_K": 4.0, "model_keeps_the_order": false, "magnon_bandwidth_meV": null, "mean_spins_with_what_they_induce_μB": {"Mn": 3.0}, "chief_couplings": [{"pair": "Mn–Mn", "distance_Å": 4.55, "neighbours": 2, "J_meV": 0.6}, {"pair": "Mn–Mn", "distance_Å": 5.92, "neighbours": 4, "J_meV": -0.02}, {"pair": "Mn–Mn", "distance_Å": 6.49, "neighbours": 4, "J_meV": 0.02}, {"pair": "Mn–Mn", "distance_Å": 7.35, "neighbours": 2, "J_meV": -0.09}, {"pair": "Mn–Mn", "distance_Å": 8.64, "neighbours": 4, "J_meV": 0.0}]}, "ground_state": {"method": "r²SCAN+U", "program": "dft", "energy_above_hull_meV_per_atom": 6, "magnetic_order": "ferromagnetic", "kind_of_order_is_decided_in_this_method": false}, "notes_on_the_results": {"notes": ["They are fitted to E = −Σ J e·e over pairs of unit vectors, so a positive J favours parallel spins. There are 5 couplings, out to 8.6 Å, which take in those of longer bonds. The fit has no separate term for one bond within that reach, at 8.34 Å, so its coupling is either missing or taken in by others. They have as many terms as there are energies, so nothing tests the fit. One of the orders lies 0.18 meV per spin below the calculated order.", "All of one atom's couplings add up to: Mn +1.02 meV.", "Cooled in UppASD, the model ends in a spiral or canted state, 0.18 meV per spin below this order. That gain is 25.6% of the cooled state's energy. In that state the Mn–Mn pairs at 6.49 Å that are parallel in this order have a mean cosine of 0.00, and the Mn–Mn pairs at 7.35 Å that are parallel in this order have a mean cosine of −1.00.", "In a classical Monte Carlo (UppASD) the cooled state orders at 1.6 K, against 5.3 K in mean field. Since that state isn't the collinear order that was calculated, neither of its temperatures is given as a value. In one direction its order has next to no stiffness, since its layers or chains are hardly coupled or since couplings cancel, and a lone layer or chain of such spins never quite orders. So the Monte Carlo's figure is only an estimate: the temperature at which the order spreads across the finite sample that was simulated, or across one of its layers. Whether and where the real crystal orders would depend on its anisotropy and on quantum fluctuations, which are left out.", "The remaining notes are on the crystal's structure and ground state.", "The magnetic order is undecided, since the lowest states are too close to rank with confidence."]}, "run_times": {"this_property": ["r²SCAN+U single point, 4 runs (22 atoms, 36 k-points, spin-polarised): 55 to 63 s each on 4 vCPUs (Intel Xeon), summing to 3.8 min.", "r²SCAN+U single point, 6 runs (22 atoms, spin-polarised): from 8 s (36 k-points) to 21 s (32 k-points) on 16 vCPUs (Intel Xeon), summing to 81 s.", "UppASD, classical Heisenberg Monte Carlo temperature scan with the model's ground state (1 spin and 8 couplings per cell, supercells of some thousands of spins): 46 s on 16 vCPUs (AMD EPYC).", "Together these used 49 vCPU-minutes."]}}